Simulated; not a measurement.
{"formula": "Ce7Ni3", "space_group": "P6_3mc", "property": "a calculation that gave no result", "of": "relaxed structure and ground state", "method": {"name": "optB88-vdW", "program": "VASP 6.6.1", "in_general": "The crystal is relaxed with density functional theory in VASP, a plane-wave PAW code, using optB88-vdW, a nonlocal van der Waals functional, with spin. DFT starts from a learned potential's guess (PET-MAD or PET-OMat) where that lies near the starting structure, and from the starting structure too where the guess goes far. A few collinear magnetic orders are tried wherever a moment survives, and the relaxation keeps the starting symmetry unless such an order lowers it. All this is at 0 K, for perfectly ordered crystals, without zero-point energy, spin–orbit coupling or a Hubbard U. VASP gives the energies, forces and stresses, and our own optimiser moves the atoms and the cell, with the stress corrected for the finite cutoff."}, "notes": ["Its times may leave out other runs that it had begun."], "structure": {"relaxed_in": null, "starting_structure": "a measured one from the Crystallography Open Database", "before_relaxation": {"space_group": "P6_3mc", "cell": {"a": 9.92, "c": 6.33}, "sites": [["Ce", "2b", "1/3", "2/3", 0], ["Ce", "6c", 0.125, 0.875, 0.2112], ["Ce", "6c", 0.4609, 0.5391, 0.5123], ["Ni", "6c", 0.1882, 0.8118, 0.7608]]}}, "notes_on_the_results": {"notes": ["The electrons settled in another state when the bands were calculated."]}, "run_times": {"this_calculation": ["VASP, optB88-vdW single point, 60 runs (20 atoms): from 6.8 min (96 k-points, light settings) to 9.0 h (175 k-points, spin-polarised) on 32 vCPUs, summing to 58 h.", "The learned potential PET-OMat, finite-difference Hessian to precondition DFT's relaxation, 7 runs (20 atoms): 7 to 14 s each on 4 vCPUs, summing to 73 s.", "VASP, optB88-vdW relaxation, with its SCF unconverged, 10 runs (20 atoms, spin-polarised): from 2.4 h (36 k-points) to 9.4 h (80 k-points) on 32 vCPUs, summing to 45 h.", "VASP, check of an input that wasn't run, unfinished, 12 runs: 1 to 2 s each on 32 vCPUs, summing to 21 s.", "VASP, optB88-vdW relaxation, 3 runs (20 atoms, 80 k-points, spin-polarised): from 3.2 h (4 steps) to 5.0 h (6 steps) on 32 vCPUs (AMD EPYC), summing to 12 h.", "VASP, optB88-vdW single point, with its SCF unconverged, 5 runs (20 atoms, spin-polarised): from 48 min (12 k-points, light settings) to 9.0 h (175 k-points) on 32 vCPUs, summing to 24 h.", "VASP, optB88-vdW single point with band energies, with its SCF unconverged (20 atoms, 175 k-points, spin-polarised): 4.2 h on 32 vCPUs (AMD EPYC).", "VASP, optB88-vdW single point with band energies, 2 runs (20 atoms, 175 k-points, bands at 47 k-points, spin-polarised): 75 min to 2.8 h each on 32 vCPUs (AMD EPYC).", "Together these used 4757 vCPU-hours."]}}